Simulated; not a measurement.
{"formula": "CoPS3", "space_group": "C2/m", "property": "sound speeds, the Debye temperature, and rough estimates of the thermal conductivity", "method": {"name": "Christoffel's equation for sound, starting from the crystal as relaxed in LDA", "program": "dft", "run_in": "LDA", "by_quantity": ["Debye temperature, longitudinal speed of sound, transverse speed of sound: LDA, from the elastic constants"], "in_general": "The elastic constants, from strained cells in the ground state's own method, give the speeds and the Debye temperature. Cahill's model gives the conductivity of a glass, and Slack's formula a rough one for the crystal, with no scattering calculated and the anharmonicity guessed from Poisson's ratio. In our test on 51 measured crystals, with r²SCAN's elastic constants, Slack's was typically off by a factor of 2.6, either way. The ground state's own program gives the stresses. Our own scripts fit the elastic constants to them, and apply the published formulas.", "caveats": ["LDA has no long-range dispersion forces, so any speed that rests on contacts between neutral layers, chains or molecules is unsure."]}, "notes": ["LDA has no long-range dispersion forces, so any speed that rests on contacts between neutral layers, chains or molecules is unsure."], "values": {"longitudinal_sound_speed_of_a_polycrystal_in_km/s": 4.27, "shear_sound_speed_of_a_polycrystal_in_km/s": 2.26, "Debye_mean_of_the_sound_speeds_in_km/s": 2.18, "highest_sound_speed_in_any_direction_in_km/s": 6.25, "lowest_sound_speed_in_any_direction_in_km/s": 1.17, "acoustic_impedance_of_a_polycrystal_in_MRayl": 16.1, "Debye_temperature_from_the_elastic_constants_in_K": 255, "least_lattice_thermal_conductivity_at_300_K_by_Cahill's_model_in_W/(m_K)": 0.71, "lattice_thermal_conductivity_at_300_K_by_Slack's_formula_in_W/(m_K)": null}, "structure": {"cell": {"a": 5.719, "b": 9.857, "c": 6.11, "beta": 107.73}, "sites": [["Co", "4g", 0, 0.1674, 0], ["P", "4i", 0.4371, 0, 0.8089], ["S", "4i", 0.2024, 0, 0.2272], ["S", "8j", 0.2396, 0.185, 0.7728]], "relaxed_in": "LDA", "starting_structure": "a calculated one from the Materials Project"}, "notes_on_the_results": {"notes": ["Sound, from the elastic constants by the DFT code's LDA: in a polycrystal 4.27 km/s lengthwise and 2.26 in shear, from a bulk modulus of 42.9 GPa, a shear modulus of 19.3 GPa and a density of 3.77 g/cm³. Its acoustic impedance is 16.1 MRayl.", "The three waves' speeds in km/s are 6.25, 3.24 and 1.59 along a; 6.25, 3.24 and 1.17 along b; 3.03, 2.08 and 1.54 along c. Over all directions they range from 1.17 to 6.25.", "Debye temperature: 255 K, from a mean speed of 2.18 km/s, which is over the single crystal's directions and weights the slowest waves most.", "Cahill's model gives 0.71 W/(m K) at 300 K for the conductivity that its lattice would have as a glass, which is roughly the least that it could have.", "In LDA it is a metal, whose electrons carry and scatter heat, so Slack's estimate is left out."]}, "run_times": {"this_calculation": ["LDA relaxation in a fixed cell for the elastic constants, 8 runs (10 atoms, 1,584 k-points): from 48 s (6 steps) to 3.3 min (8 steps) on 16 vCPUs, summing to 15 min."]}}